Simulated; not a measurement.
{"material": "amorphous SiO₂/largely crystalline HfO₂ with an oxide layer of 75% Ga and 25% Sn", "family": "dipole layers between amorphous silica and largely crystalline hafnia", "design": {"dopant": "Ga", "codopant": "Sn", "share": 25}, "added_cations_1e14_per_cm2": {"Ga": 5.44, "Sn": 1.81}, "method": "Learned potentials made this structure. NEP89 quenched the two films, and PET-MAD relaxed them, and then, with every mass set to 25 u, melted the middle of the stack at 5000 K, held it at 3200 K for 4.5 ps, cooled it to 1400 K in 9 ps and then to 100 K, and relaxed it. r²SCAN at 500 eV (PAW, Γ point, dipole correction) then relaxed it for up to 12 steps, towards 0.12 eV/Å. Atoms tagged 0 stayed where the potentials put them, and those tagged 2 moved as one body. The undoped stacks' and crystalline oxides' values were calculated beforehand in the DFT code, with the same PAW files. A threshold shift is the vacuum step of a blank, which is the same stack with a layer of HfO₂, less this stack's.", "check_against_measurements": "This method missed its check: for six elements, differences between mean shifts were 0.32 V off, where 0.25 was allowed and predicting no change gives 0.44. That supports a large change's direction, and not its size. The other quantities are unchecked. No measured shift was compared for Ga. No measured shift was compared for Sn.", "limits": "There is no silicon channel, gate metal or fixed charge, and the layer was put at the interface by hand. The potentials have no explicit long-range electrostatics. PET-MAD's energies favour large dipoles more than r²SCAN's do, so it probably exaggerates differences between layers. The slab's free faces can set its gap. The melt's height is fixed by an assumed volume for each oxide, which the added thickness mostly repeats.", "note": "This is one small glass. Its step scatters from glass to glass by 0.6 to 1.2 V, depending on the layer, so only the mean of many is a prediction. A state's shares are as the DFT code divides it among the atoms, and another division would give other shares.", "zero_of_the_shifts": "The blank only adds HfO₂ to HfO₂, which should shift nothing, yet its vacuum step lies 0.26 ± 0.05 V from that of the stack with no layer, for an unknown cause. So the zero of these shifts is unsure by about that much, and those from the blank were mostly more negative than the measured ones.", "threshold_shift_of_all_cells_V": {"mean": 0.078, "standard_error": 0.067, "cells": 119, "mean_from_the_stack_with_no_layer": 0.344}, "r2SCAN": {"vacuum_step_hafnia_less_silica_eV": -0.868, "slab_gap_eV": 2.279, "highest_filled_state_shares": {"O": 0.95, "Si": 0.02, "Hf": 0.01, "Sn": 0.01, "Ga": 0.01}, "lowest_empty_state_shares": {"O": 0.56, "Si": 0.05, "Hf": 0.01, "Sn": 0.34, "Ga": 0.04}, "threshold_shift_V": -0.702, "largest_force_left_eV_per_angstrom": 0.105, "dopants": {"Ga": {"effective_coordination_number": 3.97, "oxygen_bond_angstrom": 1.876, "share_of_its_oxygens_on_Si": 0.33, "share_of_its_oxygens_on_Hf": 0.62}, "Sn": {"effective_coordination_number": 4.11, "oxygen_bond_angstrom": 1.987, "share_of_its_oxygens_on_Si": 0.5, "share_of_its_oxygens_on_Hf": 0.25}}, "Si_O_Si_bridges": 44, "oxygens_on_one_Si": 9, "O_O_bonds": 0}, "structure_from_the_learned_potentials": {"cell_angstrom": [10.5, 10.5, 29.0], "elements": "O Si Si O O Si Si O O Si O O O O O O Si Si O O O O O Si O O O O O Si O O Si Si Si O O O O O Si O Si O O Si O Si O O O O O O Si Si Si O Si O Si O O O O O Si Si Si O O O O O O O Hf O O Hf Hf O Hf O Hf O O Hf O O O Hf O O Hf O Hf O O Hf O O O O Hf O O O Hf Hf O O O Hf O Hf O Hf O O O Hf O Hf O Hf O O O Hf O O Hf O O Hf O Hf O O O Hf O O O Sn O Ga Ga O O Ga O Sn O O O O Ga O O Ga O Ga O", "tags": "011101101001001000001100111100000101100011010011010001100011010011011000122121121211212112122221111211222212211222212111211221121211122122112122111111111111111111111", "positions_angstrom": [[3.617, 1.126, 7.539], [2.34, 4.405, 13.291], [7.319, 2.92, 14.186], [7.788, 0.984, 10.361], [2.63, 7.328, 5.712], [7.115, 6.615, 11.519], [3.84, 0.315, 10.888], [6.095, 4.151, 5.95], [6.83, 6.336, 13.104], [1.507, 3.139, 6.335], [9.418, 0.23, 6.166], [1.919, 8.239, 10.151], [2.141, 4.634, 6.096], [0.182, 6.115, 6.158], [6.108, 2.964, 10.332], [10.441, 2.784, 6.003], [6.279, 2.517, 6.14], [1.749, 6.162, 6.488], [7.219, 9.412, 7.018], [8.988, 1.961, 8.089], [2.456, 10.387, 11.812], [1.938, 3.06, 12.369], [2.459, 2.173, 5.438], [8.832, 9.543, 7.119], [10.008, 6.028, 16.39], [4.199, 9.323, 10.361], [8.109, 7.741, 10.88], [2.357, 4.199, 14.875], [9.32, 8.074, 6.723], [2.61, 7.685, 8.808], [4.846, 8.746, 6.479], [6.202, 2.205, 7.739], [6.778, 5.261, 6.94], [0.29, 6.886, 12.925], [9.443, 6.507, 7.094], [10.419, 1.23, 10.362], [7.13, 2.239, 12.685], [1.699, 2.822, 7.93], [9.465, 6.393, 8.726], [7.808, 2.2, 5.688], [8.063, 5.832, 14.152], [5.51, 7.036, 11.269], [3.26, 8.761, 6.256], [10.354, 6.389, 11.292], [5.09, 1.649, 5.423], [9.194, 1.832, 6.464], [3.078, 1.44, 9.988], [2.089, 8.659, 11.716], [9.324, 9.931, 8.618], [7.902, 5.399, 10.778], [3.969, 6.852, 9.122], [2.619, 8.9, 7.734], [6.53, 4.688, 8.44], [10.482, 0.749, 13.604], [6.622, 1.741, 11.248], [3.077, 2.262, 8.566], [6.088, 8.315, 7.385], [6.265, 6.781, 6.895], [9.126, 6.486, 10.313], [6.607, 3.978, 17.655], [3.602, 1.123, 5.908], [5.235, 0.841, 11.494], [8.343, 5.433, 6.595], [1.749, 6.509, 8.096], [1.296, 5.613, 13.016], [0.663, 8.438, 12.371], [5.746, 3.326, 8.817], [9.128, 0.908, 9.388], [4.877, 7.884, 10.02], [5.972, 8.356, 9.018], [3.092, 10.142, 5.406], [4.138, 3.494, 8.666], [6.748, 9.168, 16.177], [0.292, 7.809, 21.571], [0.341, 9.56, 23.526], [9.446, 2.523, 19.757], [1.707, 9.558, 22.051], [0.86, 8.166, 17.767], [4.036, 2.137, 16.674], [6.956, 2.552, 22.069], [10.258, 8.023, 19.446], [5.544, 0.807, 21.581], [8.037, 2.547, 18.29], [0.148, 3.036, 15.718], [9.547, 4.303, 23.161], [4.106, 4.485, 17.784], [8.399, 9.556, 23.591], [0.081, 4.323, 19.443], [1.005, 7.559, 14.58], [8.067, 4.302, 21.783], [5.931, 3.49, 14.785], [6.956, 6.053, 22.069], [3.142, 9.557, 23.585], [8.401, 6.056, 23.591], [1.706, 2.558, 22.048], [3.808, 0.319, 18.72], [5.464, 7.579, 19.441], [3.66, 7.961, 18.531], [6.822, 0.886, 17.972], [6.959, 9.554, 22.065], [1.337, 9.568, 19.89], [4.289, 2.639, 19.607], [5.586, 2.552, 23.542], [5.54, 4.301, 21.583], [1.705, 6.059, 22.051], [2.822, 7.809, 21.767], [9.481, 6.109, 19.423], [8.07, 7.804, 21.778], [9.546, 7.805, 23.161], [5.443, 4.334, 19.439], [6.83, 5.974, 19.868], [5.541, 7.798, 21.582], [8.4, 2.552, 23.594], [9.548, 0.805, 23.16], [5.586, 6.05, 23.542], [2.474, 9.553, 17.917], [0.29, 4.307, 21.57], [5.502, 0.855, 19.483], [6.307, 9.448, 19.831], [9.265, 9.809, 19.368], [0.343, 2.558, 23.527], [2.851, 2.436, 18.184], [6.78, 2.615, 19.944], [4.289, 4.306, 23.163], [5.585, 9.554, 23.532], [2.818, 6.012, 18.383], [1.457, 6.019, 19.882], [2.824, 0.806, 21.765], [1.448, 0.904, 17.834], [4.289, 7.805, 23.163], [4.264, 5.933, 19.866], [9.671, 9.668, 15.965], [0.136, 0.868, 19.412], [2.82, 4.31, 21.767], [0.342, 6.056, 23.528], [8.136, 9.816, 17.397], [0.295, 0.812, 21.569], [4.29, 0.805, 23.162], [9.339, 1.147, 17.517], [1.475, 2.555, 19.93], [8.072, 0.804, 21.774], [8.182, 5.951, 17.722], [3.143, 2.557, 23.578], [3.143, 6.059, 23.582], [4.578, 7.19, 14.776], [9.948, 1.269, 15.48], [9.312, 6.712, 13.648], [2.748, 7.626, 15.289], [5.138, 3.516, 16.401], [8.71, 7.906, 17.858], [7.454, 6.277, 15.59], [0.962, 4.673, 16.063], [3.272, 7.911, 12.488], [0.884, 1.456, 12.079], [2.355, 6.288, 16.486], [1.51, 4.205, 17.917], [8.282, 4.251, 13.966], [6.123, 6.869, 17.651], [6.038, 7.555, 15.922], [9.156, 4.178, 17.917], [8.027, 1.851, 15.174], [10.455, 7.853, 16.097], [2.849, 9.255, 16.046], [4.437, 6.559, 13.025], [3.8, 4.92, 12.731]]}, "structure_after_r2SCAN": {"cell_angstrom": [10.5, 10.5, 29.0], "elements": "O Si Si O O Si Si O O Si O O O O O O Si Si O O O O O Si O O O O O Si O O Si Si Si O O O O O Si O Si O O Si O Si O O O O O O Si Si Si O Si O Si O O O O O Si Si Si O O O O O O O Hf O O Hf Hf O Hf O Hf O O Hf O O O Hf O O Hf O Hf O O Hf O O O O Hf O O O Hf Hf O O O Hf O Hf O Hf O O O Hf O Hf O Hf O O O Hf O O Hf O O Hf O Hf O O O Hf O O O Sn O Ga Ga O O Ga O Sn O O O O Ga O O Ga O Ga O", "tags": "011101101001001000001100111100000101100011010011010001100011010011011000122121121211212112122221111211222212211222212111211221121211122122112122111111111111111111111", "positions_angstrom": [[3.617, 1.126, 7.539], [2.356, 4.105, 13.036], [7.344, 2.579, 14.076], [7.678, 0.856, 10.216], [2.63, 7.328, 5.712], [7.133, 6.43, 11.467], [3.768, 0.243, 10.857], [6.095, 4.151, 5.95], [6.859, 5.988, 12.995], [1.507, 3.139, 6.335], [9.418, 0.23, 6.166], [1.841, 8.236, 10.095], [2.141, 4.634, 6.096], [0.182, 6.115, 6.158], [6.11, 2.911, 10.324], [10.441, 2.784, 6.003], [6.279, 2.517, 6.14], [1.749, 6.162, 6.488], [7.219, 9.412, 7.018], [8.988, 1.961, 8.089], [2.409, 10.254, 11.786], [1.863, 2.818, 12.104], [2.459, 2.173, 5.438], [8.832, 9.543, 7.119], [9.993, 5.372, 16.078], [4.173, 9.255, 10.352], [8.129, 7.596, 10.916], [2.39, 3.772, 14.595], [9.32, 8.074, 6.723], [2.61, 7.685, 8.808], [4.846, 8.746, 6.479], [6.202, 2.205, 7.739], [6.778, 5.261, 6.94], [0.333, 6.637, 12.847], [9.443, 6.507, 7.094], [10.323, 1.218, 10.347], [7.203, 1.897, 12.595], [1.699, 2.822, 7.93], [9.465, 6.393, 8.726], [7.808, 2.2, 5.688], [8.108, 5.438, 13.989], [5.544, 6.906, 11.212], [3.26, 8.761, 6.256], [10.416, 6.231, 11.202], [5.09, 1.649, 5.423], [9.194, 1.832, 6.464], [3.041, 1.361, 9.937], [2.054, 8.527, 11.675], [9.324, 9.931, 8.618], [7.949, 5.261, 10.682], [3.969, 6.852, 9.122], [2.619, 8.9, 7.734], [6.53, 4.688, 8.44], [10.238, 0.315, 13.356], [6.573, 1.603, 11.16], [3.077, 2.262, 8.566], [6.088, 8.315, 7.385], [6.265, 6.781, 6.895], [9.15, 6.384, 10.296], [6.526, 3.407, 17.382], [3.602, 1.123, 5.908], [5.162, 0.782, 11.439], [8.343, 5.433, 6.595], [1.749, 6.509, 8.096], [1.36, 5.358, 12.84], [0.661, 8.236, 12.359], [5.746, 3.326, 8.817], [9.077, 0.884, 9.358], [4.895, 7.846, 10.025], [5.972, 8.356, 9.018], [3.092, 10.142, 5.406], [4.138, 3.494, 8.666], [6.682, 8.61, 15.895], [0.21, 7.157, 21.264], [0.259, 8.908, 23.218], [9.343, 1.898, 19.445], [1.625, 8.907, 21.744], [0.794, 7.557, 17.496], [3.945, 1.584, 16.318], [6.874, 1.9, 21.762], [10.199, 7.373, 19.166], [5.463, 0.155, 21.274], [7.933, 1.943, 17.954], [0.382, 2.328, 15.376], [9.466, 3.651, 22.854], [4.041, 3.914, 17.491], [8.318, 8.904, 23.284], [-0.003, 3.68, 19.135], [0.966, 7.15, 14.44], [7.985, 3.65, 21.475], [5.927, 3.16, 14.574], [6.874, 5.401, 21.762], [3.061, 8.905, 23.278], [8.32, 5.404, 23.284], [1.625, 1.906, 21.741], [3.723, -0.252, 18.398], [5.361, 6.959, 19.164], [3.568, 7.355, 18.31], [6.748, 0.26, 17.682], [6.877, 8.902, 21.757], [1.258, 8.935, 19.606], [4.203, 2.016, 19.275], [5.504, 1.9, 23.234], [5.458, 3.65, 21.276], [1.624, 5.407, 21.743], [2.74, 7.157, 21.46], [9.39, 5.473, 19.135], [7.988, 7.152, 21.47], [9.464, 7.153, 22.854], [5.351, 3.702, 19.151], [6.762, 5.335, 19.541], [5.46, 7.146, 21.275], [8.318, 1.9, 23.287], [9.466, 0.154, 22.852], [5.505, 5.399, 23.234], [2.403, 8.935, 17.675], [0.208, 3.656, 21.262], [5.427, 0.237, 19.182], [6.226, 8.816, 19.509], [9.182, 9.145, 19.095], [0.261, 1.906, 23.219], [2.768, 1.762, 17.856], [6.692, 1.983, 19.628], [4.207, 3.654, 22.856], [5.503, 8.903, 23.225], [2.745, 5.392, 18.126], [1.35, 5.392, 19.588], [2.742, 0.154, 21.458], [1.341, 0.256, 17.531], [4.207, 7.153, 22.856], [4.179, 5.299, 19.604], [9.568, 9.094, 15.707], [0.034, 0.241, 19.131], [2.738, 3.659, 21.46], [0.26, 5.404, 23.22], [8.059, 9.19, 17.146], [0.213, 0.16, 21.262], [4.208, 0.153, 22.854], [9.268, 0.521, 17.277], [1.386, 1.903, 19.61], [7.991, 0.153, 21.467], [8.057, 5.309, 17.509], [3.062, 1.906, 23.27], [3.061, 5.407, 23.275], [4.509, 6.69, 14.548], [9.886, 0.688, 15.3], [9.321, 6.376, 13.511], [2.706, 7.108, 15.12], [5.008, 3.006, 16.104], [8.693, 7.258, 17.498], [7.443, 5.778, 15.423], [0.943, 4.083, 15.78], [3.266, 7.691, 12.303], [0.765, 1.248, 12.064], [2.327, 5.737, 16.248], [1.448, 3.588, 17.631], [8.35, 3.863, 13.801], [6.014, 6.29, 17.381], [5.976, 6.998, 15.671], [9.091, 3.552, 17.595], [8.014, 1.554, 15.15], [10.308, 7.235, 15.902], [2.876, 8.738, 15.824], [4.343, 6.258, 12.767], [3.798, 4.6, 12.422]]}, "run_times": ["melt and quench of 2 cells with the learned potential PET-MAD, 64 runs (165 atoms): 4,170 to 7,216 s each on 4 vCPUs (AMD EPYC).", "r²SCAN relaxation, 128 runs (165 atoms): 129 to 1,462 s each on 16 vCPUs (AMD EPYC, Intel Xeon).", "HSE06 single point, 4 runs (165 atoms): 573 to 1,313 s each on 16 vCPUs (AMD EPYC, Intel Xeon)."]}